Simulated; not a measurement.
{"formula": "C3H6O2", "space_group": "Pnma", "property": "effective masses", "method": {"name": "r²SCAN+rVV10 without spin–orbit coupling or phonons, as the bare bands' conductivity masses, averaged over each edge's carriers at 300 K", "program": "The DFT code and BoltzTraP2 26.3.1"}, "notes": ["A carrier's mass is the harmonic mean over directions.", "The distance to the next band is the least at one k-point, among the states within 0.1 eV of the edge.", "Coordinates of k are in the reciprocal axes of the conventional cell.", "The remaining notes are on the crystal's structure and ground state.", "In a crystal of molecules, the gap in r²SCAN+rVV10 was typically 35 to 45% narrower than by G₀W₀ in our tests."], "values": {"electron_mass_mₑ": 3.3, "electron_masses_by_direction_mₑ": {"along a": 1.6, "along b": 7.3, "along c": 7.7}, "electron_density_of_states_mass_mₑ": 6.4, "effective_density_of_conduction_states_at_300_K_per_cm3": 4e+20, "conduction_bottom_at": "near k = (0, 0.33, 0)", "distance_to_the_next_conduction_band_eV": 0.0, "hole_mass_mₑ": 5.2, "hole_masses_by_direction_mₑ": {"along c": 2.1, "along a": 15, "along b": 25}, "hole_density_of_states_mass_mₑ": 12, "effective_density_of_valence_states_at_300_K_per_cm3": 1.1e+21, "valence_top_at": "zone-boundary point k = (0, 0.5, 0.5)", "distance_to_the_next_valence_band_eV": 0.0}, "structure": {"cell": {"a": 5.396, "b": 6.184, "c": 10.686}, "sites": [["C", "4c", 0.0681, 0.25, 0.502], ["C", "4c", 0.1646, 0.25, 0.6333], ["C", "4c", 0.2599, 0.25, 0.4009], ["H", "4c", 0.277, 0.25, 0.2196], ["H", "4c", 0.3665, 0.25, 0.6355], ["H", "8d", 0.0947, 0.107, 0.6818], ["H", "8d", 0.1206, 0.6081, 0.9159], ["O", "4c", 0.1468, 0.25, 0.283], ["O", "4c", 0.3469, 0.25, 0.0224]], "relaxed_in": "r²SCAN+rVV10", "starting_structure": "a measured one from the Crystallography Open Database"}, "ground_state": {"method": "r²SCAN+rVV10", "program": "dft", "energy_above_hull_meV_per_atom": 177, "magnetic_order": "none"}, "notes_on_the_results": {"notes": ["Two bands meet at the valence top, to within 5 meV.", "The remaining notes are on the crystal's structure and ground state.", "Its volume ends 7% smaller than in the measured structure from which it began. The calculation leaves out thermal and zero-point expansion.", "Another structure of this formula, a measured one (COD 5000204) in space group P2_1/c, made of separate C₃H₆O₂ molecules whose atoms are bonded differently, lies 87 meV per atom below the crystal."], "on_the_method": {"known_error": "We have no test on crystals of molecules or on bands as narrow as its electrons' and holes', whose masses depend strongly on the functional, and whose real carriers often hop as small polarons."}}, "run_times": {"this_property": ["r²SCAN+rVV10 single point with band energies, 7 runs (44 atoms, 36 k-points): from 7 s (bands at 2 k-points) to 27 s (bands at 320 k-points) on 16 vCPUs, summing to 1.8 min.", "BoltzTraP2, band interpolation and Boltzmann transport (44 atoms, 8 bands, 488 irreducible k-points): 10 s on 4 vCPUs (Intel Xeon).", "Together these used 29 vCPU-minutes."]}}